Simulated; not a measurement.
{"stack_from_the_bottom_up": "Si-terminated CoSi2(111) | about 12 N atoms per nm² | Si-terminated CoSi2(111)", "subject": "The electrical resistance and the adhesion of a join that holds foreign atoms, such as an etch, a precursor or the air leaves, as at the floor of a via in a chip's wiring.", "series": ["Conductors on both sides of about 12 N atoms per nm² (what changes is the conductor)", "N between two crystals of Si-terminated CoSi2(111) (what changes is its amount)", "About 12 foreign atoms per nm² between two crystals of Si-terminated CoSi2(111) (what changes is their element)"], "method": {"structure": "Plane-wave PAW r²SCAN in our DFT code, at 0 K, with a smooth cutoff centred on 510 eV and no spin–orbit coupling. The slab has 139 atoms and 61 Å², with vacuum beyond it and a dipole correction. Its crystals share one plane lattice, at which each bulk was relaxed along the normal. Each lead's outer planes keep that bulk's spacing, and the upper ones move as one block. The rest was relaxed with 14 k-points in the plane and 0.2 eV of Gaussian smearing, without spin.", "search": "The learned potentials PET-MAD-XS and PET-MAD proposed forms, in 2,655 relaxations and short anneals. Those varied each crystal's translation and twin, the foreign atoms' places, those of a compound's unlike atoms, and the number of each lead's atoms at its face (by whole formula units), which come from or go to its bulk. The first, independent searches ended 0.00, 0.31, 0.41 and 0.49 J/m² over PET-MAD's lowest, and others went on from their forms, so a lower one may well exist. r²SCAN relaxed 12 forms, and the lowest that kept both leads' crystals whole is given. The faces, their orientation and the repeat were chosen, and the foreign atoms were kept at the join and from forming a gas's molecules, so their loss wasn't tried.", "resistance": "Landauer transmission at zero bias between two semi-infinite perfect crystals, from plane-wave PAW DFT in our DFT code, in r²SCAN, PBEsol and LAK (the meta-GGA of Lebeda, Aschebrock and Kümmel), all on one structure. The junction's potential comes from a slab of 229 atoms, with about 15 Å or more of each crystal, k-points that span 38 Å or more, a Gaussian smearing of 0.1 eV and no search for lower electronic states. Each crystal's potential comes from a bulk run of its own. The plane waves fade out smoothly around 510 eV in r²SCAN, 480 eV in PBEsol and 570 eV in LAK. The conductance per area, G, is averaged over the electrons' energies at 300 K, with the atoms at rest, and is summed over 82 inequivalent k-points in r²SCAN, on a fixed mesh of 16×10. With G₁ and G₂ the perfect crystals' ballistic conductances, the specific resistance is 1/G − (1/G₁ + 1/G₂)/2, a formula that takes the arriving electrons' directions to be randomised. 1 fΩ m² is 10⁻¹⁵ Ω m².", "adhesion": "The work of separation is the least that was found for a cut at the join, with the foreign atoms free to take any place on either face, so a fast crack may need more. The leads' atoms only relax after each such move, though that can rebuild a face. None comes from or goes to the bulk on parting, so the faces keep any vacancies of the join. The potentials relaxed 867 partings, and r²SCAN their best 3. Those came from two independent searches, whose works agreed within 0.01 J/m². They tried other places for the foreign atoms only in cuts that ran among them or within about a plane of the nearest, though then from any depth, and only relaxed the other cuts. Each half keeps the stack's plane lattice, and was shaken and relaxed by r²SCAN, with no other search for reconstructions. The energies are single points with 28 k-points and 0.15 eV of smearing, extrapolated to none, each with a search for lower electronic states, which tries other magnetic orders in r²SCAN only. PBEsol and RPBE use r²SCAN's structures, scaled evenly to their own mean volume of the two leads."}, "checks_and_errors": {"resistance": "This method missed its lab check. On sharp joins of 27 pairs of elemental metals, the main method differed from the resistances measured in cold, mostly sputtered multilayers by a factor of 1.8 on average, with 16 too high, and several off by over threefold. A magnet counted by a quarter of the sum of its two spins' resistances. Without the 4 pairs that mix most in those samples the mean factor was 1.6. Where two pairs' measurements differ by over 75%, it ordered them rightly 83% of the time. Through a layer of h-BN it was many orders of magnitude under the one measurement, whose transferred sheet may not have been in clean contact. We found no usable measurement for a conducting liner, a residue or a compound's join. As a second code, SIESTA with TBtrans repeated 88 of our smaller junctions in PBEsol, on the same structures and by the same formula. Of those, 53 had a liner or residue, and 81 were drawn at random. It gave no result on 2 more. It hadn't finished 2 more. Our DFT code's whole resistance differed from SIESTA's by a median 1.9%, and by at most 17%.", "adhesion": "Works of adhesion missed our lab check, on 12 similar pairs, nearly all with Cu. Clean cells at 0 K differed from the measurements, most of which were made hot, by 99% of their size on average (10 too high).", "our_tests_of_these_stacks": "In 12 stacks, longer leads with refined k-points moved the resistance by under 4%, but by 9% through graphene. In eight, denser k-points moved the work by under 1%. The structure is far less sure. Nearly tied forms have differed twofold in resistance. In ten such joins a repeat of 1.6 to 2 times the area, with nearly the same amount, changed the resistance by a median 11% and by up to 33%. It changed the work by a median 11% and by up to 43%, except that the weakest join's doubled. Those changes include any misses of the searches. In 12 drawn at random, a search of twice the effort from another seed ended over 0.01 J/m² lower twice and higher twice, by up to 0.09 J/m² (about 4% of a typical work). ", "limits": "A join with foreign atoms is in the lowest form that was found with the conductors' faces free to rearrange, and not as a process would leave it. Leads of one conductor are aligned or twinned, so their clean join has no ordinary grain boundary and little or no resistance, whereas two conductors' has its own. The repeat is too small for wide islands. Semilocal functionals can make an oxide or a halide conduct too well."}, "layers_in_r²SCAN": {"lower CoSi2": {"crystal": "fluorite", "surface_cells": 5, "principal_strains_in_the_plane_percent": [0.0, 0.0], "strain_along_the_normal_percent": 0.0}, "N": {"atoms": {"N": 7}, "atoms_per_nm2": 11.4, "range_of_their_heights_A": 1.7}, "upper CoSi2": {"crystal": "fluorite", "surface_cells": 5, "principal_strains_in_the_plane_percent": [0.0, 0.0], "strain_along_the_normal_percent": 0.0, "least_angle_between_its_closest_rows_and_those_of_the_crystal_below_deg": 0, "orientation": "the lower lead's, turned by 180° about the normal"}, "the_conductor's_atoms_at_the_join_beyond_two_perfect_faces": 12}, "resistance": {"by_method": {"r²SCAN": {"specific_resistance_fOhm_m2": 10.1, "conductance_per_fOhm_m2": 0.08861, "perfect_crystal's_ballistic_conductance_per_fOhm_m2": 0.828, "percent_of_channels_reflected": 89.3, "change_in_the_resistance_on_every_other_k_point_percent": 0.6}, "PBEsol": {"specific_resistance_fOhm_m2": 8.54, "conductance_per_fOhm_m2": 0.1027, "perfect_crystal's_ballistic_conductance_per_fOhm_m2": 0.836, "percent_of_channels_reflected": 87.7, "change_in_the_resistance_on_every_other_k_point_percent": 0.3}, "LAK": {"specific_resistance_fOhm_m2": 11.7, "conductance_per_fOhm_m2": 0.07721, "perfect_crystal's_ballistic_conductance_per_fOhm_m2": 0.821, "percent_of_channels_reflected": 90.6, "change_in_the_resistance_on_every_other_k_point_percent": 0.6}}, "range_across_methods_as_percent_of_their_mean": 31.6, "what_it_adds_to_a_via_of_10_by_10_nm_in_r²SCAN_ohm": 101}, "adhesion": {"the weakest cut": {"work_of_separation_J_m2": {"r²SCAN": 2.16, "PBEsol": 2.44, "RPBE": 1.6}, "N_atoms_on_each_half": {"lower": 0, "upper": 7}, "outer_layers_of_each_relaxed_half_ending_at_its_face": {"lower": "5 Si / 5 Si / 5 Co / 5 Si / 1 Co", "upper": "3 Co + 1 Si / 7 N + 7 Si (over 1.9 Å) / 1 Si"}, "work_functions_of_the_parted_faces_in_r²SCAN_eV": {"lower half": 4.85, "upper half": 5.43}}}, "other_low_forms": [{"r²SCAN_energy_over_the_given_form_J_m2": 0.095, "r²SCAN_specific_resistance_fOhm_m2": 9.84}, {"r²SCAN_energy_over_the_given_form_J_m2": 0.132, "r²SCAN_specific_resistance_fOhm_m2": 10.1}], "with_copper_for_comparison": {"Cu(111) | about 12 N atoms per nm² | Cu(111)": {"specific_resistance_fOhm_m2": {"r²SCAN": 3.41, "PBEsol": 3.18, "LAK": 3.6}, "work_of_separation_J_m2": {"r²SCAN": 1.8, "PBEsol": 1.77, "RPBE": 1.11}, "notes": ["On parting, 14 Cu of the leads moved by over 1 Å (up to 3.0), and the work includes whatever that rebuilding gains."]}}, "bonds_and_charges_in_r²SCAN": {"N": {"its_atoms": {"N": {"atoms": 7, "mean_bader_charge_e": -2.35}}, "their_neighbours": {"N-N": {"shortest_A": 2.55}, "N-Si": {"shortest_A": 1.71, "within_2.18_A": {"for_each_atom": 3.1, "mean_A": 1.79}}, "N-Co": {"shortest_A": 2.07, "within_2.41_A": {"for_each_atom": 0.3, "mean_A": 2.1}}}, "the_leads'_atoms_within_its_range_of_heights": {"Si": {"atoms": 6, "mean_bader_charge_e": 2.12}}, "the_leads'_atoms_that_it_touches_beyond_that_range": {"Si": {"atoms": 5, "mean_bader_charge_e": 1.4}, "Co": {"atoms": 2, "mean_bader_charge_e": -0.54}}}, "the leads' deeper relaxed planes": {"lower CoSi2": {"Si": {"atoms": 15, "mean_bader_charge_e": 0.57}, "Co": {"atoms": 5, "mean_bader_charge_e": -1.17}}, "upper CoSi2": {"Si": {"atoms": 15, "mean_bader_charge_e": 0.58}, "Co": {"atoms": 5, "mean_bader_charge_e": -1.18}}}, "net_bader_charge_e_per_nm2": {"N": -26.8}}, "notes": ["From the bottom up, the repeat's layers of atoms around the N are 5 Si / 5 Co + 5 Si (over 1.1 Å) / 1 Co / 8 Si + 7 N (over 2.5 Å) / 3 Co + 1 Si / 5 Co + 4 Si (over 0.8 Å) / 5 Si, with 1.2, 1.1, 1.6, 2.2, 1.2 and 1.1 Å between their mean heights. The plane there that the fewest bonds between the leads' atoms cross has 14% as many as in the lower crystal, counting a bond as fading from 2.37 to 2.65 Å.", "r²SCAN found moments of up to 1.8 μB in the lower half, counting the slab's far faces.", "PBEsol found moments of up to 1.1 μB in the lower half, counting the slab's far faces.", "RPBE found moments of up to 1.3 μB in the lower half, counting the slab's far faces."], "structure": {"about": "The relaxed slab. Its first 30 atoms and its next 30 are perfect crystal, which the lower and the upper lead continue.", "cell_A": [[6.5102, 0.0, 0.0], [-3.2551, 9.3966, 0.0], [0.0, 0.0, 41.0]], "atoms_A": [["Si", 2.17, 7.517, 11.103], ["Si", 5.425, 1.879, 11.103], ["Si", -1.085, 5.638, 11.103], ["Si", 2.17, 0.0, 11.103], ["Si", 2.17, 3.759, 11.103], ["Co", 1.085, 5.638, 10.336], ["Co", 4.34, 0.0, 10.336], ["Co", 4.34, 3.759, 10.336], ["Co", -2.17, 7.517, 10.336], ["Co", 1.085, 1.879, 10.336], ["Si", 3.255, 5.638, 9.569], ["Si", 0.0, 0.0, 9.569], ["Si", 0.0, 3.759, 9.569], ["Si", 0.0, 7.517, 9.569], ["Si", 3.255, 1.879, 9.569], ["Si", 4.34, 0.0, 8.034], ["Si", 4.34, 3.759, 8.034], ["Si", -2.17, 7.517, 8.034], ["Si", 1.085, 1.879, 8.034], ["Si", 1.085, 5.638, 8.034], ["Co", 0.0, 7.517, 7.267], ["Co", 3.255, 1.879, 7.267], ["Co", 3.255, 5.638, 7.267], ["Co", 0.0, 0.0, 7.267], ["Co", 0.0, 3.759, 7.267], ["Si", 2.17, 7.517, 6.5], ["Si", 5.425, 1.879, 6.5], ["Si", -1.085, 5.638, 6.5], ["Si", 2.17, 0.0, 6.5], ["Si", 2.17, 3.759, 6.5], ["Si", 0.237, 7.237, 28.61], ["Si", 0.237, 3.478, 28.61], ["Si", -3.018, 9.116, 28.61], ["Si", 3.493, 5.357, 28.61], ["Si", 3.493, 1.599, 28.61], ["Co", 2.408, 7.237, 29.377], ["Co", 2.408, 3.478, 29.377], ["Co", -0.848, 9.116, 29.377], ["Co", -0.848, 5.357, 29.377], ["Co", 5.663, 1.599, 29.377], ["Si", 1.322, 5.357, 30.144], ["Si", 1.322, 1.599, 30.144], ["Si", -1.933, 7.237, 30.144], ["Si", 4.578, 3.478, 30.144], ["Si", 1.322, 9.116, 30.144], ["Si", -0.848, 9.116, 31.679], ["Si", -0.848, 5.357, 31.679], ["Si", 5.663, 1.599, 31.679], ["Si", 2.408, 7.237, 31.679], ["Si", 2.408, 3.478, 31.679], ["Co", 1.322, 9.116, 32.446], ["Co", 1.322, 5.357, 32.446], ["Co", 1.322, 1.599, 32.446], ["Co", -1.933, 7.237, 32.446], ["Co", 4.578, 3.478, 32.446], ["Si", 0.237, 7.237, 33.213], ["Si", 0.237, 3.478, 33.213], ["Si", -3.018, 9.116, 33.213], ["Si", 3.493, 5.357, 33.213], ["Si", 3.493, 1.599, 33.213], ["Si", 4.291, 3.856, 17.027], ["Si", -2.255, 7.471, 17.011], ["Si", 1.135, 1.886, 17.003], ["Si", 1.206, 5.544, 17.365], ["Si", 4.372, 0.039, 17.229], ["Co", 3.315, 1.936, 16.524], ["Co", 3.245, 5.665, 16.298], ["Co", -3.246, 9.372, 16.576], ["Co", -0.007, 3.759, 16.556], ["Co", 0.075, 7.486, 16.676], ["Si", 5.451, 1.861, 15.688], ["Si", -0.999, 5.647, 15.612], ["Si", -1.013, 9.364, 15.741], ["Si", 2.156, 3.778, 15.676], ["Si", 2.139, 7.522, 15.652], ["Si", 3.229, 5.647, 14.076], ["Si", -0.004, 0.0, 14.192], ["Si", -0.002, 3.758, 14.174], ["Si", 0.01, 7.517, 14.211], ["Si", 3.264, 1.891, 14.196], ["Co", 2.153, 3.742, 13.398], ["Co", 2.146, 7.543, 13.385], ["Co", 5.434, 1.877, 13.42], ["Co", -1.086, 5.655, 13.392], ["Co", 2.179, -0.003, 13.465], ["Si", 4.34, 3.753, 12.637], ["Si", -2.177, 7.54, 12.634], ["Si", 1.09, 1.855, 12.647], ["Si", 1.082, 5.641, 12.629], ["Si", 4.329, 0.025, 12.638], ["Si", 2.456, 3.389, 21.817], ["Si", -0.91, 9.091, 22.612], ["Si", -0.879, 5.405, 22.477], ["Si", 5.68, 1.654, 22.604], ["Si", 2.515, 7.24, 22.697], ["Co", 4.424, 3.451, 23.195], ["Co", 1.376, 9.093, 23.199], ["Co", 1.351, 5.298, 23.126], ["Co", 1.379, 1.713, 23.18], ["Co", -1.886, 7.241, 23.302], ["Si", 3.505, 1.561, 24.086], ["Si", 0.281, 7.192, 24.008], ["Si", 0.138, 3.514, 24.042], ["Si", -2.972, 9.179, 24.033], ["Si", 3.5, 5.343, 24.092], ["Si", 1.327, 5.358, 25.51], ["Si", 1.328, 1.62, 25.524], ["Si", -1.924, 7.242, 25.577], ["Si", 4.551, 3.476, 25.535], ["Si", 1.334, 9.108, 25.552], ["Co", 3.487, 5.357, 26.321], ["Co", 3.495, 1.591, 26.318], ["Co", 0.257, 7.226, 26.291], ["Co", 0.226, 3.492, 26.274], ["Co", -3.008, 9.139, 26.301], ["Si", 2.392, 3.476, 27.084], ["Si", -0.839, 9.107, 27.07], ["Si", -0.844, 5.362, 27.08], ["Si", 5.67, 1.614, 27.076], ["Si", 2.42, 7.25, 27.079], ["N", 0.873, 7.325, 20.166], ["Co", 3.467, 5.402, 21.72], ["N", 1.445, 4.875, 19.045], ["Si", 2.586, 1.068, 19.663], ["Si", 4.887, 1.741, 19.963], ["Si", 1.577, 5.708, 20.575], ["N", 3.902, 1.302, 18.468], ["N", -0.845, 3.318, 19.948], ["Si", 1.454, 8.755, 20.998], ["Co", 0.204, 3.581, 21.715], ["N", -1.33, 8.872, 19.392], ["N", 5.838, 0.268, 20.03], ["N", 1.199, 1.864, 18.878], ["Co", -1.273, 5.709, 17.937], ["Si", 0.439, 0.095, 18.744], ["Si", 0.436, 3.502, 18.77], ["Co", 3.508, 1.367, 21.635], ["Si", 4.7, 4.928, 19.942], ["Si", -0.381, 7.483, 18.941]]}, "run_times": ["r²SCAN relaxation of a bulk crystal, in our DFT code (3 atoms): 5 s on 8 vCPUs (AMD EPYC).", "r²SCAN relaxation of the bulk crystals on their common plane lattice, in our DFT code (3 atoms): 11 s on 8 vCPUs (AMD EPYC).", "search for the stack's forms with the learned potentials PET-MAD-XS and PET-MAD, 7 runs (136 to 139 atoms): 1,425 to 8,057 s each on 16 vCPUs (AMD EPYC, Intel Xeon).", "r²SCAN relaxation of the stack, in our DFT code, 10 runs (136 to 139 atoms): 353 to 1,238 s each on 16 vCPUs (AMD EPYC, AMD EPYC 9755, Intel Xeon, Intel Xeon 6975P-C).", "r²SCAN single point of a strained bulk crystal, in our DFT code (3 atoms): 13 s on 8 vCPUs (AMD EPYC).", "r²SCAN relaxation of the stack, in our DFT code, 2 runs (142 atoms): 21 to 24 s each on one H100.", "r²SCAN single point, in our DFT code, 2 runs (139 atoms): 87 to 90 s each on one H100.", "r²SCAN single point, in our DFT code (139 atoms): 2,468 s on 32 vCPUs (Intel Xeon).", "search for the weakest cut with the learned potentials PET-MAD-XS and PET-MAD, 2 runs (139 atoms): 676 to 816 s each on 16 vCPUs (AMD EPYC).", "r²SCAN relaxation of one of the parted halves, in our DFT code, 7 runs (61 to 78 atoms): 95 to 436 s each on 16 vCPUs (AMD EPYC, Intel Xeon).", "r²SCAN single point, in our DFT code, 3 runs (61 to 78 atoms): 894 to 1,504 s each on 16 vCPUs (Intel Xeon).", "PBEsol relaxation of a bulk crystal, in our DFT code (3 atoms): 8 s on 8 vCPUs (AMD EPYC).", "PBEsol single point, in our DFT code, 2 runs (61 to 78 atoms): 206 to 655 s each on 16 vCPUs (AMD EPYC, Intel Xeon).", "RPBE relaxation of a bulk crystal, in our DFT code (3 atoms): 11 s on 8 vCPUs (AMD EPYC).", "RPBE single point, in our DFT code, 2 runs (61 to 78 atoms): 397 to 747 s each on 16 vCPUs (Intel Xeon).", "PBEsol single point, in our DFT code (139 atoms): 922 s on 32 vCPUs (AMD EPYC 9755).", "RPBE single point, in our DFT code (139 atoms): 1,069 s on 32 vCPUs (Intel Xeon).", "r²SCAN transmission in our DFT code, 3 runs (229 atoms): 76 to 87 s each on one H100.", "PBEsol transmission in our DFT code (229 atoms): 69 s on one H100.", "LAK transmission in our DFT code (229 atoms): 97 s on one H100."]}